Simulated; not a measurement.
{"formula": "BaCu2Se2", "space_group": "P-3m1", "property": "spin–orbit splittings at the band edges", "method": {"name": "r²SCAN with spin–orbit coupling", "program": "dft", "known_error": "In our tests on 11 semiconductors with no atom heavier than tellurium, r²SCAN's split-off energies were typically 5% under the measured ones (in Carrier and Wei, arXiv:cond-mat/0403409), while its gaps are usually too narrow, and its spin splittings have had only one test against measurement (Sakano et al., arXiv:1205.3005)."}, "notes": ["The bands, and so the gap, were made self-consistent with spin–orbit coupling, with no atom moved.", "The crystal has an inversion, which with time reversal keeps every level twofold, so no band's spins are split.", "The remaining notes are on the crystal's structure and ground state.", "r²SCAN puts Cu's and Ag's filled d levels too high, so such a compound's gap is typically 0.6 to 1.1 eV too narrow, and can close."], "structure": {"cell": {"a": 4.228, "c": 7.335}, "sites": [["Ba", "1a", 0, 0, 0], ["Cu", "2d", "1/3", "2/3", 0.3715], ["Se", "2d", "1/3", "2/3", 0.7135]], "relaxed_in": "r²SCAN", "starting_structure": "a calculated one from the Alexandria database"}, "values": {"r²SCAN_gap_without_the_coupling_eV": 0.93, "r²SCAN_gap_with_the_coupling_eV": 0.89, "valence_top_at": "Γ", "conduction_bottom_at": "Γ", "valence_split_off_energy_eV": 0.13, "valence_spin_splitting_meV": 0, "valence_spin_splitting_coefficient_α_eV_Å": 0, "conduction_spin_splitting_meV": 0, "conduction_spin_splitting_coefficient_α_eV_Å": 0}, "measured": ["Measured on Ba(CuSe)2 (Pnma): band gap 1.8 eV (powder, 295 K, diffuse reflectance).", "Measured on Ba(CuSe)2 (Pnma): band gap 1.63 eV (diffuse reflectance)."], "ground_state": {"method": "r²SCAN", "program": "dft", "energy_above_hull_meV_per_atom": 88, "magnetic_order": "none"}, "notes_on_the_results": {"notes": ["Without the coupling, the valence edge at Γ has three levels within 156 meV. With it, the second pair of levels there lies 57 meV lower than the first, and the third 226 meV lower. That fits one threefold level which the crystal field has split, with a split-off energy of 130 meV, though the levels' orbitals weren't examined.", "Without the coupling, the conduction edge isn't a threefold level that lies clear of the other bands, so it gets no split-off energy.", "The remaining notes are on the crystal's structure and ground state.", "Another structure of this formula, a measured one (COD 1521194) in space group Pnma, lies 87 meV per atom below the crystal."]}, "run_times": {"this_property": ["r²SCAN+SOC single point with band energies (5 atoms, 196 k-points, with a search for the band edges over many further k-points): 10 s on 16 vCPUs (Intel Xeon)."]}}